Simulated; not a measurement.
{"formula": "YAgF4", "space_group": "P4/mmm", "property": "Bader charges", "method": {"name": "r²SCAN, with Bader's analysis of the density", "program": "our DFT code", "known_error": "In our tests on over 100 crystals, our DFT code's and VASP's mean charges of an element differed by 0.01 e in the median, and by about 0.3 e at most, in perchlorates, where our DFT code's match a calculation with all the electrons."}, "notes": ["A Bader charge is not an oxidation state: in a salt it's usually smaller, and in an alloy it also counts how the atoms share the space.", "Our own script averages the atoms' charges, and gives any maximum of the density on a bond between two like atoms of a non-metal or metalloid to those atoms.", "The remaining notes are on the crystal's structure and ground state.", "r²SCAN puts Cu's and Ag's filled d levels too high, so such a compound's gap is typically 1 to 2 eV too narrow, and can close."], "caution": "The crystal's structure or ground state is in some doubt; see the notes after the results.", "values": {"mean_charges_e": {"Ag": 0.81, "Y": 2.42, "F": -0.81}, "mean_basin_volumes_Å3": {"Ag": 19.2, "Y": 12.0, "F": 13.5}}, "structure": {"cell": {"a": 3.817, "c": 5.851}, "sites": [["Ag", "1a", 0, 0, 0], ["Y", "1d", 0.5, 0.5, 0.5], ["F", "4i", 0, 0.5, 0.2852]], "relaxed_in": "r²SCAN", "starting_structure": "a calculated one, made by putting other elements into a structure from the Materials Project or the Crystallography Open Database and relaxing it with the learned potential PET-OMat"}, "ground_state": {"method": "r²SCAN", "program": "our DFT code", "energy_above_hull_meV_per_atom": 43, "magnetic_order": "none"}, "notes_on_the_results": {"notes": ["The remaining notes are on the crystal's structure and ground state.", "The crystal lies 43 meV per atom above another structure of this formula, one built by analogy with a form of KGdF₄, in space group Pnma."]}, "run_times": {"this_property": ["Our DFT code, r²SCAN single point with Bader charges (6 atoms, 490 k-points): 6 s on 4 vCPUs (AMD EPYC)."]}}